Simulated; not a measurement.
{"material": "amorphous SiO₂/largely crystalline HfO₂ with an oxide layer of 50% Gd and 50% Nb", "family": "dipole layers between amorphous silica and largely crystalline hafnia", "design": {"dopant": "Nb", "codopant": "Gd", "share": 50}, "added_cations_1e14_per_cm2": {"Gd": 3.63, "Nb": 3.63}, "method": "Learned potentials made this structure. NEP89 quenched the two films, and PET-MAD relaxed them, and then, with every mass set to 25 u, melted the middle of the stack at 5000 K, held it at 3200 K for 4.5 ps, cooled it to 1400 K in 9 ps and then to 100 K, and relaxed it. r²SCAN in VASP at 420 eV (PAW, Γ point, dipole correction) then relaxed it for up to 12 steps, towards 0.12 eV/Å. Atoms tagged 0 stayed where the potentials put them, and those tagged 2 moved as one body. A threshold shift is the vacuum step of a blank, which is the same stack with a layer of HfO₂, less this stack's. The learned potential is poor for open 4f shells, so it melted Y in place of Gd, and only the DFT relaxation tells the two apart. There Gd is trivalent, with its 4f electrons held in the core, so their levels are left out of the gap. Our DFT code has no PAW file of Eu, Gd or Yb with 4f in the core, so VASP calculated these cells. The undoped ones are our DFT code's.", "check_against_measurements": "This method missed its check: for six elements, differences between mean shifts were 0.32 V off, where 0.25 was allowed and predicting no change gives 0.44. That supports a large change's direction, and not its size. The other quantities are unchecked. Measured with Gd alone, in other stacks: about −0.35 V from a cap of unknown dose, though +0.11 V without the gate's silicon overlayer (Caraveo-Frescas et al., Applied Physics Letters, 2012). No measured shift was compared for Nb.", "limits": "There is no silicon channel, gate metal or fixed charge, and the layer was put at the interface by hand. The potentials have no explicit long-range electrostatics. PET-MAD's energies favour large dipoles more than r²SCAN's do, so it probably exaggerates differences between layers. The slab's free faces can set its gap. The melt's height is fixed by an assumed volume for each oxide, which the added thickness mostly repeats.", "note": "This is one small glass. Its step scatters from glass to glass by 0.6 to 1.2 V, depending on the layer, so only the mean of many is a prediction. A state's shares are of its weight inside VASP's PAW spheres, and another division would give other shares.", "zero_of_the_shifts": "The blank only adds HfO₂ to HfO₂, which should shift nothing, yet its vacuum step lies 0.26 ± 0.05 V from that of the stack with no layer, for an unknown cause. So the zero of these shifts is unsure by about that much, and those from the blank were mostly more negative than the measured ones. This layer's mean shift is negative from the blank and positive from the stack with no layer, so the calculation doesn't show which way it moves a threshold.", "threshold_shift_of_all_cells_V": {"mean": -0.213, "standard_error": 0.074, "cells": 127, "mean_from_the_stack_with_no_layer": 0.05}, "r2SCAN": {"vacuum_step_hafnia_less_silica_eV": 0.308, "slab_gap_eV": 3.155, "highest_filled_state_shares": {"O": 0.95, "Si": 0.0, "Hf": 0.05, "Nb": 0.0, "Gd": 0.0}, "lowest_empty_state_shares": {"O": 0.14, "Si": 0.01, "Hf": 0.01, "Nb": 0.83, "Gd": 0.01}, "threshold_shift_V": -2.17, "largest_force_left_eV_per_angstrom": 0.214, "dopants": {"Gd": {"effective_coordination_number": 4.54, "oxygen_bond_angstrom": 2.243, "share_of_its_oxygens_on_Si": 0.08, "share_of_its_oxygens_on_Hf": 0.38}, "Nb": {"effective_coordination_number": 4.18, "oxygen_bond_angstrom": 1.907, "share_of_its_oxygens_on_Si": 0.06, "share_of_its_oxygens_on_Hf": 0.5}}, "Si_O_Si_bridges": 47, "oxygens_on_one_Si": 2, "O_O_bonds": 0}, "structure_from_the_learned_potentials": {"cell_angstrom": [10.5, 10.5, 29.0], "elements": "O O O O Si O Si O O O O O Si O O Si Si Si O Si Si O O O Si O Si O O Si O O O Si O O O O O Si Si O O Si O O O O O Si Si O O O O O O Si Si O Si O O O Si Si O O Si O O Si O Hf Hf O O O O O O O O O O O O Hf O O Hf Hf O O O Hf Hf O O Hf O Hf Hf O Hf Hf Hf Hf O O Hf O Hf O O O O O O O O O O Hf O O O O Hf Hf Hf Hf O O O O Hf O Hf O O Hf O O O O O O Nb Gd O O O O Nb O O O O Nb Nb Gd Gd O O O Gd O", "tags": "010011110010000101000110111100010010000011101100100010111111000110101101212112222211122112221222111211121121112222121111211121222112122222212111111111111111111111111111", "positions_angstrom": [[7.958, 3.794, 7.366], [6.033, 8.465, 9.79], [5.118, 6.359, 5.065], [9.864, 5.05, 5.815], [2.884, 9.74, 9.235], [0.816, 2.837, 9.523], [3.43, 4.501, 10.721], [6.266, 10.126, 11.789], [9.252, 0.925, 7.517], [0.346, 1.408, 5.384], [4.901, 4.127, 11.381], [6.62, 9.999, 7.379], [1.799, 3.466, 8.328], [5.679, 4.941, 7.154], [5.818, 0.955, 5.206], [0.209, 7.79, 11.849], [1.825, 1.175, 6.061], [5.97, 8.569, 11.407], [1.164, 7.209, 6.272], [4.845, 2.131, 5.757], [5.746, 4.946, 5.522], [6.488, 3.682, 9.424], [6.76, 2.289, 11.633], [1.703, 10.051, 6.067], [0.902, 1.34, 10.176], [4.584, 7.939, 12.151], [8.092, 6.413, 11.533], [7.44, 4.898, 11.664], [5.318, 7.782, 7.395], [0.31, 5.913, 6.846], [3.46, 8.271, 5.72], [2.395, 3.94, 11.842], [8.858, 8.914, 8.546], [5.643, 9.071, 8.328], [2.917, 8.82, 10.539], [2.117, 8.838, 8.146], [7.311, 4.863, 5.057], [4.976, 3.59, 5.005], [1.847, 2.175, 7.349], [2.095, 8.552, 6.547], [9.424, 7.502, 9.13], [10.471, 9.262, 12.446], [7.682, 0.558, 9.741], [9.296, 1.217, 5.887], [3.314, 6.928, 15.85], [3.131, 3.904, 9.22], [4.357, 10.012, 8.646], [9.771, 6.56, 7.872], [8.301, 6.662, 9.947], [6.4, 3.652, 7.838], [5.002, 7.804, 5.795], [8.697, 2.614, 5.311], [0.125, 7.775, 10.205], [8.28, 0.032, 5.338], [10.261, 0.294, 9.718], [0.773, 1.295, 11.795], [3.378, 6.128, 10.635], [8.951, 0.033, 8.828], [7.368, 0.775, 11.335], [1.742, 7.327, 12.281], [6.719, 10.214, 5.742], [3.318, 1.574, 5.484], [5.481, 2.404, 7.267], [8.702, 0.647, 12.189], [10.232, 0.375, 12.73], [8.514, 4.124, 5.869], [2.294, 0.668, 9.661], [6.064, 8.851, 5.117], [6.443, 3.766, 11.008], [5.319, 0.949, 16.512], [1.253, 4.799, 7.579], [3.122, 7.515, 11.424], [6.25, 2.427, 22.171], [8.706, 9.534, 19.851], [7.715, 2.425, 23.564], [4.664, 6.0, 18.281], [10.113, 4.198, 20.286], [0.997, 5.928, 22.174], [0.997, 9.432, 22.171], [1.0, 2.43, 22.181], [8.973, 9.44, 21.973], [3.761, 7.681, 23.93], [7.548, 0.718, 19.978], [0.724, 3.518, 14.376], [10.028, 9.132, 18.323], [6.567, 4.173, 23.993], [3.724, 9.442, 21.975], [1.029, 0.385, 18.366], [1.605, 2.32, 18.649], [3.759, 4.179, 23.941], [5.137, 7.676, 22.464], [7.72, 5.924, 23.563], [8.988, 8.167, 15.71], [1.322, 7.68, 23.983], [8.975, 2.428, 21.982], [5.131, 0.678, 22.463], [6.005, 4.118, 18.613], [4.909, 9.406, 18.407], [6.266, 7.693, 16.449], [10.381, 0.68, 22.466], [4.838, 0.641, 20.327], [6.06, 7.7, 18.449], [3.505, 9.328, 19.883], [6.572, 7.675, 23.989], [3.466, 5.933, 19.958], [5.947, 0.795, 18.576], [7.72, 9.429, 23.56], [3.224, 2.33, 19.941], [10.094, 0.705, 20.057], [2.338, 0.48, 20.06], [2.469, 5.928, 23.56], [6.247, 9.427, 22.174], [2.468, 2.429, 23.568], [9.007, 4.179, 23.937], [2.149, 6.043, 18.251], [1.315, 0.677, 23.992], [2.342, 4.221, 20.032], [7.276, 5.815, 18.121], [2.297, 7.607, 20.298], [7.574, 4.18, 20.038], [9.006, 0.677, 23.938], [10.082, 7.628, 20.387], [4.914, 4.334, 20.331], [8.689, 5.901, 19.798], [6.564, 0.678, 23.989], [9.529, 6.699, 12.292], [3.757, 0.68, 23.937], [1.319, 4.181, 23.995], [10.384, 7.68, 22.461], [8.726, 2.506, 19.657], [0.863, 7.598, 18.826], [10.383, 4.177, 22.469], [7.606, 7.742, 19.799], [8.974, 5.93, 21.977], [9.011, 7.681, 23.93], [3.727, 5.925, 21.977], [2.468, 9.432, 23.558], [3.724, 2.432, 21.982], [5.132, 4.174, 22.468], [10.058, 6.006, 18.276], [6.248, 5.923, 22.178], [0.851, 4.202, 18.514], [4.884, 7.619, 20.299], [4.619, 2.471, 18.555], [4.019, 9.609, 14.668], [2.096, 9.133, 18.326], [3.536, 2.056, 14.216], [1.987, 4.148, 16.698], [2.38, 3.503, 13.731], [7.901, 6.202, 15.965], [10.39, 0.844, 14.213], [9.712, 3.124, 17.934], [7.462, 9.672, 17.997], [7.966, 3.957, 15.359], [3.421, 5.323, 16.687], [6.326, 5.93, 14.417], [7.939, 0.561, 15.461], [7.081, 7.582, 12.057], [5.104, 4.274, 16.583], [8.721, 9.823, 16.504], [3.774, 0.653, 15.592], [4.986, 7.654, 14.731], [9.514, 2.354, 15.625], [3.51, 4.748, 14.489], [2.343, 0.635, 16.699], [10.065, 0.658, 16.941], [5.965, 3.888, 14.651], [7.153, 2.464, 18.223]]}, "structure_after_r2SCAN": {"cell_angstrom": [10.5, 10.5, 29.0], "elements": "O O O O Si O Si O O O O O Si O O Si Si Si O Si Si O O O Si O Si O O Si O O O Si O O O O O Si Si O O Si O O O O O Si Si O O O O O O Si Si O Si O O O Si Si O O Si O O Si O Hf Hf O O O O O O O O O O O O Hf O O Hf Hf O O O Hf Hf O O Hf O Hf Hf O Hf Hf Hf Hf O O Hf O Hf O O O O O O O O O O Hf O O O O Hf Hf Hf Hf O O O O Hf O Hf O O Hf O O O O O O Nb Gd O O O O Nb O O O O Nb Nb Gd Gd O O O Gd O", "tags": "010011110010000101000110111100010010000011101100100010111111000110101101212112222211122112221222111211121121112222121111211121222112122222212111111111111111111111111111", "positions_angstrom": [[7.958, 3.794, 7.366], [6.043, 8.464, 9.782], [5.118, 6.359, 5.065], [9.864, 5.05, 5.815], [2.888, 9.733, 9.242], [0.806, 2.826, 9.504], [3.416, 4.434, 10.699], [6.29, 10.086, 11.785], [9.252, 0.925, 7.517], [0.346, 1.408, 5.384], [4.88, 4.046, 11.361], [6.62, 9.999, 7.379], [1.799, 3.466, 8.328], [5.679, 4.941, 7.154], [5.818, 0.955, 5.206], [0.238, 7.72, 11.794], [1.825, 1.175, 6.061], [5.992, 8.526, 11.411], [1.164, 7.209, 6.272], [4.845, 2.131, 5.757], [5.746, 4.946, 5.522], [6.482, 3.638, 9.416], [6.755, 2.25, 11.636], [1.703, 10.051, 6.067], [0.911, 1.342, 10.178], [4.6, 7.875, 12.091], [8.104, 6.368, 11.488], [7.45, 4.866, 11.593], [5.318, 7.782, 7.395], [0.31, 5.913, 6.846], [3.46, 8.271, 5.72], [2.307, 3.837, 11.696], [8.858, 8.914, 8.546], [5.643, 9.071, 8.328], [2.929, 8.782, 10.514], [2.117, 8.838, 8.146], [7.311, 4.863, 5.057], [4.976, 3.59, 5.005], [1.847, 2.175, 7.349], [2.095, 8.552, 6.547], [9.417, 7.497, 9.12], [10.496, 9.213, 12.323], [7.696, 0.549, 9.746], [9.296, 1.217, 5.887], [2.813, 6.504, 15.76], [3.157, 3.876, 9.167], [4.357, 10.012, 8.646], [9.771, 6.56, 7.872], [8.278, 6.66, 9.904], [6.4, 3.652, 7.838], [5.002, 7.804, 5.795], [8.697, 2.614, 5.311], [0.155, 7.725, 10.149], [8.28, 0.032, 5.338], [10.281, 0.291, 9.707], [0.783, 1.297, 11.804], [3.404, 6.065, 10.602], [8.958, 0.03, 8.834], [7.379, 0.746, 11.349], [1.765, 7.26, 12.221], [6.719, 10.214, 5.742], [3.318, 1.574, 5.484], [5.481, 2.404, 7.267], [8.732, 0.627, 12.175], [10.251, 0.294, 12.709], [8.514, 4.124, 5.869], [2.305, 0.662, 9.676], [6.064, 8.851, 5.117], [6.438, 3.726, 11.004], [4.916, 0.444, 16.365], [1.253, 4.799, 7.579], [3.145, 7.462, 11.372], [5.734, 1.952, 22.007], [8.232, 9.081, 19.694], [7.199, 1.949, 23.4], [4.179, 5.534, 18.142], [9.628, 3.732, 20.14], [0.481, 5.452, 22.01], [0.481, 8.956, 22.007], [0.484, 1.955, 22.017], [8.457, 8.965, 21.809], [3.245, 7.206, 23.766], [7.067, 0.239, 19.848], [0.267, 3.358, 14.1], [9.561, 8.67, 18.171], [6.051, 3.697, 23.829], [3.208, 8.966, 21.811], [0.575, -0.082, 18.246], [1.121, 1.852, 18.536], [3.243, 3.704, 23.777], [4.621, 7.2, 22.3], [7.204, 5.449, 23.399], [8.596, 7.729, 15.534], [0.806, 7.204, 23.819], [8.459, 1.953, 21.818], [4.615, 0.202, 22.299], [5.536, 3.629, 18.494], [4.465, 8.921, 18.283], [5.83, 7.245, 16.362], [9.865, 0.205, 22.302], [4.343, 0.166, 20.171], [5.567, 7.197, 18.355], [3.023, 8.856, 19.731], [6.056, 7.2, 23.825], [2.976, 5.46, 19.816], [5.482, 0.318, 18.443], [7.204, 8.953, 23.396], [2.753, 1.848, 19.792], [9.61, 0.23, 19.917], [1.862, 0.001, 19.914], [1.953, 5.452, 23.396], [5.731, 8.951, 22.01], [1.952, 1.953, 23.404], [8.491, 3.704, 23.773], [1.652, 5.56, 18.123], [0.8, 0.202, 23.828], [1.874, 3.747, 19.885], [6.778, 5.346, 18.027], [1.813, 7.136, 20.141], [7.102, 3.704, 19.887], [8.49, 0.201, 23.774], [9.593, 7.158, 20.229], [4.432, 3.872, 20.176], [8.209, 5.433, 19.661], [6.048, 0.202, 23.825], [9.557, 6.632, 12.209], [3.242, 0.205, 23.773], [0.803, 3.706, 23.831], [9.868, 7.205, 22.297], [8.239, 2.029, 19.527], [0.383, 7.13, 18.69], [9.867, 3.701, 22.305], [7.13, 7.297, 19.632], [8.458, 5.455, 21.813], [8.496, 7.206, 23.766], [3.211, 5.45, 21.813], [1.952, 8.956, 23.394], [3.208, 1.957, 21.818], [4.616, 3.698, 22.304], [9.564, 5.547, 18.139], [5.732, 5.448, 22.014], [0.382, 3.732, 18.412], [4.389, 7.137, 20.149], [4.156, 1.994, 18.415], [3.498, 9.19, 14.495], [1.625, 8.658, 18.189], [3.134, 1.692, 14.097], [1.46, 3.657, 16.55], [1.95, 3.141, 13.529], [7.504, 5.77, 15.898], [10.463, 0.654, 14.209], [9.234, 2.674, 17.816], [7.017, 9.283, 17.82], [7.546, 3.56, 15.227], [2.926, 4.85, 16.545], [5.921, 5.528, 14.262], [7.679, 0.159, 15.165], [7.104, 7.531, 12.032], [4.655, 3.807, 16.467], [8.306, 9.393, 16.343], [3.317, 0.248, 15.457], [4.536, 7.24, 14.67], [9.155, 2.017, 15.545], [3.079, 4.358, 14.39], [1.925, 0.203, 16.639], [9.634, 0.241, 16.833], [5.521, 3.46, 14.525], [6.686, 1.983, 18.094]]}, "run_times": ["melt and quench of 2 cells with the learned potential PET-MAD, 64 runs (168 atoms): 2,176 to 6,065 s each on 4 vCPUs (AMD EPYC, Intel Xeon).", "r²SCAN relaxation in VASP, 128 runs (168 atoms): 936 to 8,833 s each on 16 vCPUs (AMD EPYC, Intel Xeon).", "HSE06 single point in VASP, 4 runs (168 atoms): 1,689 to 2,091 s each on 16 vCPUs (AMD EPYC)."]}